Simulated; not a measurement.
{"fragment": "SiH3N(CH3)2", "formula": "SiC2H9N", "covered_by": "PF3*, 5 in the cell, or 3.7 a nm²", "face": "Mo₃Si(110)", "about": "Part of a network of reactions for the thermal atomic layer deposition of Mo3Si on itself. The slab was cut from the crystal at rev-vdW-DF2's lattice (a = 4.891 Å), and is 6.7 Å thick, with its lowest 44% of atoms held and Si outermost. In rev-vdW-DF2 it had the lowest surface energy of 15 endings of 5 low-index faces that aren't polar, each in its smallest cell, at chemical potentials midway between those of the film's equilibria with its two neighbouring solids. In rev-vdW-DF2's tests of this slab with Cl, CO and an adatom, a finer k-mesh than the energies' moved an energy of adsorption by up to 0.008 eV (0.5%), a wider cell (where the site was the same) by 0.005 eV (0.3%), and more held layers by 0.05 eV (3.1%), where the percentages are of those energies' mean size.", "method": "Plane-wave PAW DFT in our DFT code. rev-vdW-DF2 made the structures and vibrations, from starts that learned potentials proposed, and r²SCAN+rVV10, optB88-vdW and RPBE are single points on those structures. optB88-vdW is close kin to rev-vdW-DF2, so their agreement shows little. RPBE has no dispersion, so it binds large fragments too weakly, to the slab and to each other. A star marks what is adsorbed. Energies are electronic, with no zero-point energy unless they say so. PET-MAD ran with D3 dispersion. The slab is Mo48Si24, with its lowest 32 atoms held, in a cell of 1.35 nm² by 25 Å, with a dipole correction. Its k-mesh is 2×2 shifted for structures and 3×3 shifted for energies, which are extrapolated from a Gaussian smearing of 0.2 eV. Each energy had a search for lower electronic states. rev-vdW-DF2's also tested for a magnet, and the other methods have spin only where it found one. In a bond or a structure the slab's atoms are marked (s) and the layer's (l), and z is from the slab's highest atom under the layer alone. Atoms count as bonded within 1.22 times the sum of their covalent radii plus 0.1 Å, and hollows of different stacking aren't told apart. Wavenumbers are with the slab held still, so by the reduced mass the stretch of a bond to one of its atoms is too low, by up to about half where that atom is much the lighter. The layer is held still too, so the stretch of a heavy atom's bond to one of its light atoms can be several times too low. The layer's copies are spectators, and whatever the equation names is added to them. Every structure has that same count, which stay whole on the slab but are arranged anew, and its energy is taken against the layer alone, as its own search arranged it, which needn't be the lowest way. What is added can squeeze the spectators into the rest of a small cell, which can cost more than on a wide face at this coverage. Only a metal atom that is added, bare or in a complex, may bond to spectators, and not if one of its ligands is their like. Any other bond to one counts as another species, and so as another step. Whether such a layer would form, or last at a process's temperature, isn't tested here.", "the_layer_alone_in_rev-vdW-DF2": {"copies_by_their_bonds": {"P to 1 Mo": 5}}, "known_errors": ["Against 9 binding energies of H, O and small molecules on Ru, Rh and Ir, derived from measurements, the mean absolute error was 0.33 eV (29% of the mean size) in rev-vdW-DF2, 0.49 (43%) in r²SCAN+rVV10, 0.33 (29%) in optB88-vdW and 0.29 (25%) in RPBE. In rev-vdW-DF2, all of them were too strong. RPBE's error is mostly that of NH₃ and two alkanes, which it binds too weakly or not at all. In rev-vdW-DF2, 7 differences between them of over 0.2 eV (0.61 on average) were 25% off, and 100% had the right sign. So rev-vdW-DF2 missed our pass mark (0.2 eV and 25%, with differences under 50% off and 85% right in sign). Trends between faces are barely tested. No measured case had a halogen, a precursor or a large ligand, or was on Mo or a compound.", "That check is of clean faces. Among spectators only two values were checked, water's binding among O on Ru and CO's barrier to burning among O on Rh (with 0.44 of a layer, against the measured 0.5), and the mean absolute error was 0.18 eV (20% of the mean size) in rev-vdW-DF2, 0.33 (37%) in r²SCAN+rVV10, 0.18 (21%) in optB88-vdW and 0.27 (30%) in RPBE. These are too few for a pass.", "A lower arrangement may exist. A fragment that is no step's reactant has seldom had such a start.", "Of 161 random states and tops on covered faces, a search twice as long from another seed found one lower by over 0.1 eV for 29 (18%), by 1.12 eV at most, and only a higher one for 25. It found one for 1 of the 2 that had none.", "In 14 random cases with no spin in the narrower cells, VASP's r²SCAN+rVV10 gave the saddles' heights over their two ends within 0.008 eV of this program's on average (1.0% of their mean size), and 0.04 eV at worst."], "search": "The learned potential PET-MAD relaxed 56 starts, and then 32 changes to the lowest. The starts brought the free molecule down onto the layer or into a hole in it, or took its poses from the clean face, so a lower form may lie behind a barrier. Some were set aside, as a spectator rose out of contact with the slab (12 starts); a spectator broke up (5 starts). Another learned potential relaxed the lowest again. DFT relaxed 4 of the proposed structures. The given state is from one that was taken from the path of a step.", "reaction": "SiH3N(CH3)2(g) → SiH3N(CH3)2*", "its_energy_eV": {"covered": {"rev-vdW-DF2": -1.41, "r²SCAN+rVV10": -1.64, "optB88-vdW": -1.33, "RPBE": 0.4, "range": "2.04 eV, 171% of their mean size (0.31 eV without RPBE)", "signs": "differ, but only by RPBE's"}, "clean": {"rev-vdW-DF2": -2.26, "r²SCAN+rVV10": -2.46, "optB88-vdW": -2.1, "RPBE": -1.1}}, "rise_from_the_clean_face_eV": {"rev-vdW-DF2": 0.85, "r²SCAN+rVV10": 0.82, "optB88-vdW": 0.77, "RPBE": 1.51, "range": "0.74 eV, 75% of their mean size (0.08 eV without RPBE)", "signs": "agree"}, "entrance": "PET-MAD pressed the molecule through the layer onto the slab and lifted it off in several ways, and DFT relaxed only the highest point of the lowest one or two, with the height of its centre held and springs that keep its bonds from stretching far, which can raise it. A point whose layer then moved by over 0.8 Å is passed over, so the easiest way in may be lower. It lay 2.7 Å from the slab, and at -0.44 eV against the free molecule in rev-vdW-DF2. So no clear barrier over the gas was seen, but the potential may hide one further in.", "in_rev-vdW-DF2": {"bonded": "N to 1 Si; Si to 2 Mo and 2 Si; H to 1 Mo (×2)", "bonded_on_the_clean_face": "N to 1 Si; Si to 2 Mo and 2 Si; H to 1 Mo (×2)", "bonds_to_the_slab_Å": {"N5–Si(s)": [2.07], "Si10–Mo(s)": [2.5, 2.62], "Si10–Si(s)": [2.61, 2.63], "H11–Mo(s)": [1.81], "H13–Mo(s)": [1.81]}, "own_bonds_Å": {"C1–N5": 1.49, "N5–C6": 1.48, "N5–Si10": 1.86, "Si10–H11": 1.7, "Si10–H12": 1.49, "Si10–H13": 1.72}, "bader_charge_e": -0.39, "bader_charges_e": {"C1": 0.28, "N5": -1.47, "C6": 0.28, "Si10": 1.93}, "work_function_eV": {"the_layer_alone": 5.36, "with_it": 4.73}, "wavenumbers_cm-1": "98 134 174 195 207 219 287 304 342 393 419 578 594 711 742 766 870 1005 1048 1076 1101 1143 1166 1194 1382 1407 1427 1440 1446 1461 1557 1591 2149 2924 2928 3001 3022 3032 3086", "to_the_nearest_spectators_Å": ["H2–F(l) 2.27", "H7–F(l) 2.57", "Si10–F(l) 3.30"], "structure_Å": "C1 0.00 0.00 3.02; H2 0.89 0.24 3.60; H3 -0.83 -0.21 3.72; H4 -0.27 0.86 2.40; N5 0.25 -1.20 2.17; C6 1.06 -2.19 2.90; H7 1.24 -3.07 2.26; H8 2.02 -1.75 3.19; H9 0.52 -2.52 3.81; Si10 -1.40 -1.82 1.57; H11 -1.93 -0.22 1.33; H12 -2.16 -2.06 2.83; H13 -0.86 -3.45 1.34; Si(s) 0.66 -1.07 0.14; Mo(s) -0.95 -3.23 -0.45; Mo(s) -1.78 -0.22 -0.47; Si(s) -3.39 -2.41 -0.05; F(l) 2.76 0.36 2.31; F(l) 2.07 -5.42 2.90; F(l) -3.91 -0.16 2.92"}, "run_times": ["a search for a fragment's layers with the learned potential PET-MAD (120 atoms): 2,661 s on 16 vCPUs (AMD EPYC).", "anneals by molecular dynamics, and relaxations with a learned potential, and not DFT (92 atoms): 115 s on one shared H100.", "relaxations with a learned potential, and not DFT, 2 runs (92 to 105 atoms): 1 to 2 s each on one shared H100.", "rev-vdW-DF2 relaxation of a slab in our DFT code, 9 runs (92 to 105 atoms): 112 to 557 s each on 16 vCPUs (AMD EPYC, Intel Xeon).", "rev-vdW-DF2 single point on a slab in our DFT code, with a search for lower electronic states, 7 runs (92 to 105 atoms): 29 to 758 s each on 16 vCPUs (AMD EPYC, Intel Xeon).", "a search for a fragment's poses with the learned potential PET-MAD (85 atoms): 787 s on 16 vCPUs (AMD EPYC).", "a search for a fragment's poses among spectators with the learned potential PET-MAD (105 atoms): 996 s on 16 vCPUs (Intel Xeon).", "r²SCAN+rVV10 single point on a slab in our DFT code, with a search for lower electronic states, 4 runs (92 to 105 atoms): 255 to 387 s each on 16 vCPUs (AMD EPYC, Intel Xeon).", "optB88-vdW single point on a slab in our DFT code, with a search for lower electronic states, 4 runs (92 to 105 atoms): 55 to 302 s each on 16 vCPUs (AMD EPYC, Intel Xeon).", "RPBE single point on a slab in our DFT code, with a search for lower electronic states, 4 runs (92 to 105 atoms): 54 to 160 s each on 16 vCPUs (AMD EPYC, Intel Xeon).", "rev-vdW-DF2 force constants of an adsorbate by finite differences in our DFT code, 3 runs (105 atoms): 1,064 to 2,684 s each on 16 vCPUs (Intel Xeon).", "rev-vdW-DF2 relaxation with a molecule's height held in our DFT code, with the learned potential PET-MAD choosing the steps, 2 runs (105 atoms): 350 to 833 s each on 16 vCPUs (Intel Xeon)."]}